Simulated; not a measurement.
{"material": "R-3m HgIn(11-20) on P6₃/mmc Mo₂GaC(10-10)", "family": "joints between two conductors", "design": {"substrate": "Mo2GaC", "film": "HgIn", "fit": 1}, "method": "One abrupt interface between two stoichiometric slabs in vacuum, at 0 K, with the film strained to the substrate. Indices are on the axes of each space group's standard setting. Each crystal was relaxed beforehand in r²SCAN+rVV10 in VASP. The learned potential PET-MAD ranked its faces and endings, and with D3 chose the arrangement, and but for magnetic metals and some other magnets set the film's thinning and inner displacements and each slab's far face, which DFT holds as they are. r²SCAN+rVV10 in our DFT code (PAW, 480 eV, dipole correction) relaxed up to 6 Å on each side of the interface, and the same atoms of each slab alone, for up to three pairs of endings. The values are those of the pair with the highest work of separation less the cost of its two cuts, which is the potential's less what the bare slabs gain in DFT.", "check_against_measurements": {"summary": "The works were compared with published values for 30 pairs. The 6 pairs of solid elements, whose values rest on estimated surface energies, were 0.27 J/m² off (root mean square), but the 24 of a metal on a carbide, nitride or boride, mostly measured as liquid drops and then raised by 28% (the median by which the solid metals' calculated surface energies exceed their liquids' measured surface tensions), were 1.3 J/m² too high on average, and their differences hardly beat predicting none (1.15 against 1.26 J/m²). The work functions of 41 faces, nearly all of elements, were 0.31 eV off, and 0.11 eV too low on average. Works between other compounds, and the distance, are unchecked. About a fifth of the library was added after this comparison: most of its magnets, ordered alloys and semimetals, every crystal of over 24 atoms, and those with Pr, Nd or a noble gas.", "properties": {"work of separation": {"bar": "missed, with an error in a change of 1.18 J/m², against a bar of 0.45 and 1.44 for predicting no change", "least_change_taken_as_resolved": "1.45 J/m²"}, "contact potential": {"bar": "missed, with an error in a change of 0.41 eV, against a bar of 0.30 and 0.82 for predicting no change", "least_change_taken_as_resolved": "0.45 eV"}}}, "warnings": ["Nothing tests how far the two crystals would react in time, or whether this interface could be grown. Other faces, endings or oxygen contents can give very different values."], "caution": "Some of these results are doubtful; see the notes after them.", "substrate": {"formula": "Mo2GaC", "space_group": "P6_3/mmc", "lattice_lengths_A": [3.046, 3.046, 13.104], "face": "(10-10)", "cells_in_the_ending": 1, "outer_planes_before_relaxing": "Ga, Mo₂ at 0.9 Å, C₂ at 1.8 Å, Mo₂Ga at 2.6 Å", "on_the_relaxed_bare_face": "each element's outermost atom lies at a depth of 0.0 Å for Ga, 1.0 Å for Mo and 1.5 Å for C", "bare_work_function_eV": 4.27}, "film": {"formula": "HgIn", "space_group": "R-3m", "lattice_lengths_A": [3.67, 3.67, 12.975], "face": "(11-20)", "cells_in_the_ending": 1, "outer_planes_before_relaxing": "HgIn, HgIn at 1.8 Å", "on_the_relaxed_bare_face": "each element's outermost atom lies at a depth of 0.0 Å for Hg and 0.2 Å for In", "note": "The lattice lengths are the unstrained crystal's, and the bare levels the strained film's.", "bare_work_function_eV": 4.02}, "fit": "3 cells of HgIn(11-20) on 2 of Mo₂GaC(10-10), with [1-100] along [1-210], in 79.8 Å² and 122 atoms; the film is strained by +1.0% and −4.2% in the plane and +2.6% along its normal", "values": {"work_of_separation_J_per_m2": 1.64, "shortest_distance_across_A": 2.5, "contact_potential_eV": -0.25}, "standard_errors": {}, "definitions": {"work_of_separation_J_per_m2": "The energy to part the interface into two relaxed slabs, with the film still strained.", "shortest_distance_across_A": "The shortest distance between an atom of the substrate and one of the film.", "contact_potential_eV": "The film's work function less the substrate's, on the bare faces that join."}, "search": ["the learned potential PET-MAD, with D3's dispersion, relaxed 32 placings, and has a work of separation of 1.78 J/m² for this one", "Mo₂GaC ends, before relaxing and in one cell of its face, in Ga, Mo₂ at 0.9 Å, C₂ at 1.8 Å, Mo₂Ga at 2.6 Å", "HgIn ends, before relaxing and in one cell of its face, in HgIn, HgIn at 1.8 Å"], "other_endings": [], "bonding": "shortest distance across 2.50 Å (In–C, the film's atom first); contacts within 1.17 times their covalent radii and 0.7 Å of both atoms' shortest: In–C 1.3 per nm² at 2.50 Å, Hg–Ga 1.3 per nm² at 2.77 Å, In–Ga 2.5 per nm² at 2.84 Å, In–Mo 12.5 per nm² at 2.84–3.19 Å, Hg–Mo 5.0 per nm² at 2.89–3.12 Å", "structure": {"cell_A": [[6.092, 0.0, 0.0], [0.0, 13.104, 0.0], [0.0, 0.0, 40.32]], "symbols": "Ga Mo Mo C C Mo Mo Ga Mo Mo Ga C C Mo Mo Ga Mo Mo Ga C C Mo Mo Ga Mo Mo Ga C C Mo Mo Ga Mo Mo Ga C C Mo Mo Ga Ga Mo Mo C C Mo Mo Ga Mo Mo Ga C C Mo Mo Ga Mo Mo Ga C C Mo Mo Ga Mo Mo Ga C C Mo Mo Ga Mo Mo Ga C C Mo Mo Ga Hg In Hg In Hg In Hg In Hg In Hg In Hg In Hg In Hg In Hg In Hg In Hg In Hg In Hg In Hg In Hg In Hg In Hg In Hg In Hg In Hg In", "substrate_atoms": 80, "positions_from_the_learned_potential_A": [[3.05, 9.83, 7.26], [1.52, 7.93, 8.37], [1.52, 11.73, 8.38], [3.05, 13.09, 8.8], [3.05, 6.57, 8.8], [1.52, 5.49, 9.78], [1.52, 1.06, 9.78], [1.52, 9.83, 10.13], [6.09, 7.68, 10.78], [0.0, 11.98, 10.78], [0.0, 3.28, 10.32], [1.52, 0.13, 11.56], [1.52, 6.42, 11.56], [3.04, 5.31, 12.51], [3.04, 1.24, 12.5], [3.05, 9.83, 12.52], [1.52, 7.73, 13.34], [1.52, 11.93, 13.34], [1.52, 3.28, 13.34], [3.05, 0.0, 14.22], [3.05, 6.55, 14.22], [1.52, 5.38, 15.1], [1.52, 1.17, 15.1], [1.52, 9.83, 15.1], [6.09, 7.73, 15.95], [6.09, 11.94, 15.97], [0.0, 3.27, 15.92], [1.52, 13.09, 16.88], [1.52, 6.58, 16.85], [3.05, 5.42, 17.74], [3.05, 1.13, 17.79], [3.05, 9.84, 17.71], [1.52, 7.72, 18.57], [1.52, 11.94, 18.62], [1.52, 3.28, 18.43], [0.0, 12.97, 19.62], [6.08, 6.7, 19.57], [1.5, 5.47, 20.25], [1.53, 1.07, 20.34], [0.01, 3.31, 20.72], [0.0, 9.83, 7.26], [4.57, 7.93, 8.37], [4.57, 11.73, 8.38], [6.09, 13.09, 8.8], [0.0, 6.57, 8.8], [4.57, 5.49, 9.78], [4.57, 1.06, 9.78], [4.56, 9.83, 10.13], [3.05, 7.68, 10.78], [3.05, 11.98, 10.78], [3.05, 3.28, 10.32], [4.57, 0.13, 11.56], [4.57, 6.42, 11.56], [6.09, 5.31, 12.51], [6.09, 1.24, 12.5], [0.0, 9.83, 12.52], [4.57, 7.73, 13.34], [4.57, 11.93, 13.34], [4.57, 3.28, 13.34], [6.09, 0.0, 14.22], [6.09, 6.55, 14.22], [4.57, 5.38, 15.1], [4.57, 1.17, 15.1], [4.57, 9.83, 15.1], [3.05, 7.73, 15.95], [3.05, 11.94, 15.97], [3.05, 3.27, 15.92], [4.57, 13.1, 16.87], [4.57, 6.57, 16.85], [0.01, 5.42, 17.76], [0.0, 1.13, 17.8], [0.01, 9.84, 17.7], [4.57, 7.7, 18.57], [4.57, 11.96, 18.6], [4.57, 3.28, 18.45], [3.05, 12.97, 19.62], [3.04, 6.67, 19.55], [4.57, 5.46, 20.28], [4.58, 1.07, 20.34], [3.03, 3.29, 20.67], [4.65, 4.3, 33.06], [2.62, 2.12, 32.83], [1.62, 4.3, 31.11], [3.65, 6.49, 31.07], [4.66, 4.3, 29.26], [2.64, 2.11, 29.25], [1.63, 4.31, 27.44], [3.66, 6.49, 27.44], [4.41, 4.11, 25.62], [2.47, 1.87, 25.65], [0.93, 3.97, 23.94], [2.99, 7.57, 21.91], [1.6, 12.02, 22.27], [3.15, 1.43, 22.89], [2.62, 8.67, 33.06], [0.59, 6.48, 32.83], [5.68, 8.67, 31.11], [1.62, 10.86, 31.07], [2.63, 8.67, 29.26], [0.6, 6.48, 29.25], [5.69, 8.67, 27.44], [1.63, 10.86, 27.44], [2.99, 7.67, 24.9], [0.37, 6.47, 25.62], [5.44, 9.13, 23.34], [1.74, 10.33, 24.52], [3.58, 4.83, 22.97], [0.09, 6.51, 22.53], [0.59, 13.03, 33.06], [4.65, 10.85, 32.83], [3.65, 13.04, 31.11], [5.68, 2.12, 31.07], [0.6, 13.04, 29.26], [4.67, 10.85, 29.25], [3.66, 13.04, 27.44], [5.69, 2.12, 27.44], [0.17, 13.06, 25.43], [4.54, 10.72, 25.67], [4.57, 11.89, 22.45], [0.04, 1.44, 22.91], [1.58, 9.76, 20.59], [4.67, 9.8, 20.49]], "relaxed_positions_A": [[3.05, 9.83, 7.26], [1.52, 7.93, 8.37], [1.52, 11.73, 8.38], [3.05, 13.09, 8.8], [3.05, 6.57, 8.8], [1.52, 5.49, 9.78], [1.52, 1.06, 9.78], [1.52, 9.83, 10.13], [6.09, 7.68, 10.78], [0.0, 11.98, 10.78], [0.0, 3.28, 10.32], [1.52, 0.13, 11.56], [1.52, 6.42, 11.56], [3.04, 5.31, 12.51], [3.04, 1.24, 12.5], [3.05, 9.83, 12.52], [1.52, 7.73, 13.34], [1.52, 11.93, 13.34], [1.52, 3.28, 13.34], [3.05, 0.0, 14.22], [3.05, 6.55, 14.22], [1.52, 5.38, 15.1], [1.52, 1.17, 15.1], [1.52, 9.83, 15.1], [6.09, 7.76, 15.95], [6.09, 11.9, 15.97], [-0.0, 3.27, 15.98], [1.52, 13.07, 16.88], [1.52, 6.6, 16.84], [3.05, 5.41, 17.7], [3.04, 1.15, 17.73], [3.04, 9.85, 17.85], [1.52, 7.7, 18.58], [1.51, 11.99, 18.64], [1.5, 3.26, 18.54], [-0.01, 13.08, 19.58], [6.08, 6.62, 19.54], [1.51, 5.36, 20.15], [1.52, 1.2, 20.27], [0.04, 3.34, 21.04], [0.0, 9.83, 7.26], [4.57, 7.93, 8.37], [4.57, 11.73, 8.38], [6.09, 13.09, 8.8], [0.0, 6.57, 8.8], [4.57, 5.49, 9.78], [4.57, 1.06, 9.78], [4.56, 9.83, 10.13], [3.05, 7.68, 10.78], [3.05, 11.98, 10.78], [3.05, 3.28, 10.32], [4.57, 0.13, 11.56], [4.57, 6.42, 11.56], [6.09, 5.31, 12.51], [6.09, 1.24, 12.5], [0.0, 9.83, 12.52], [4.57, 7.73, 13.34], [4.57, 11.93, 13.34], [4.57, 3.28, 13.34], [6.09, 0.0, 14.22], [6.09, 6.55, 14.22], [4.57, 5.38, 15.1], [4.57, 1.17, 15.1], [4.57, 9.83, 15.1], [3.05, 7.77, 15.95], [3.05, 11.9, 15.96], [3.05, 3.27, 15.97], [4.56, 13.07, 16.85], [4.57, 6.6, 16.84], [-0.0, 5.41, 17.71], [-0.0, 1.15, 17.73], [0.01, 9.85, 17.82], [4.57, 7.69, 18.59], [4.57, 12.0, 18.64], [4.57, 3.28, 18.55], [3.06, 13.08, 19.58], [3.05, 6.59, 19.5], [4.57, 5.34, 20.21], [4.57, 1.26, 20.22], [2.98, 3.33, 20.98], [4.65, 4.32, 33.15], [2.62, 2.14, 32.92], [1.62, 4.32, 31.2], [3.65, 6.51, 31.16], [4.66, 4.32, 29.35], [2.63, 2.13, 29.34], [1.63, 4.33, 27.53], [3.66, 6.51, 27.53], [4.44, 4.18, 25.81], [2.53, 1.89, 25.68], [0.95, 3.9, 24.13], [3.06, 7.51, 21.81], [1.54, 12.01, 22.17], [3.19, 1.26, 22.91], [2.62, 8.69, 33.15], [0.59, 6.5, 32.92], [5.68, 8.69, 31.2], [1.61, 10.88, 31.16], [2.63, 8.69, 29.35], [0.6, 6.5, 29.34], [5.69, 8.69, 27.53], [1.63, 10.88, 27.53], [3.05, 7.66, 24.86], [0.41, 6.55, 25.64], [5.57, 8.9, 23.44], [1.75, 10.37, 24.52], [3.66, 4.89, 23.17], [0.2, 6.31, 22.49], [0.59, 13.05, 33.15], [4.65, 10.87, 32.92], [3.65, 13.06, 31.2], [5.68, 2.14, 31.16], [0.6, 13.06, 29.35], [4.66, 10.87, 29.34], [3.66, 13.06, 27.53], [5.69, 2.14, 27.53], [0.29, 13.0, 25.62], [4.56, 10.68, 25.66], [4.54, 11.77, 22.69], [0.04, 1.3, 23.01], [1.59, 9.7, 20.66], [4.72, 9.82, 20.59]], "largest_force_eV_per_A": 0.041}, "notes_on_the_results": {"warnings": ["The joined cell has rearranged, moving an atom of In in HgIn by 2.3 Å, and another search could end elsewhere.", "Alone, the slab of HgIn has rearranged, moving an atom of In by 2.3 Å. Its bare levels are that slab's, and the work is measured against it.", "In the joined cell, through much of the slab of HgIn, some distances between neighbours have changed by about 0.6 Å beyond any strain, so it may no longer have the structure that is named."]}, "run_times": ["structure search with the learned potential PET-MAD and D3 (122 atoms): 344 s on 16 vCPUs (AMD EPYC).", "r²SCAN+rVV10 relaxation of a slab in our DFT code, 3 runs (42 to 122 atoms): 105 to 631 s each on 16 vCPUs (AMD EPYC).", "r²SCAN+rVV10 single point of a slab in our DFT code (122 atoms): 174 s on 60 vCPUs (Intel Xeon).", "r²SCAN+rVV10 single point of a slab in our DFT code, 2 runs (42 to 80 atoms): 75 to 126 s each on 16 vCPUs (AMD EPYC)."]}